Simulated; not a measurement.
{"formula": "ThOs2Si2", "space_group": "I4/mmm", "property": "phonon spectrum", "method": {"name": "harmonic phonons by finite displacements in r²SCAN", "program": "The DFT code for the forces and phonopy 4.13 for the interpolation, with our own scripts for the force constants and sums", "known_error": "In our tests on crystals that r²SCAN makes metals without moments, the entropy at 298 K was typically 2% from the measured one and at worst 13% too low (13 crystals), the highest optical frequency at Γ, without any longitudinal shift, typically 4% and at worst 14% (14), and the zone's boundary wasn't tested."}, "notes": ["The force constants are from frozen waves at 10 distinct wavevectors, on a superlattice that is at least 11 Å across.", "The electrons are smeared by 0.15 eV, which weakens any anomaly that comes from the Fermi surface.", "The sums over the modes are given whether or not the crystal survives to each temperature, and leave out anharmonicity, thermal expansion and the electrons' part.", "The k-points can move a metal's low modes far: in our tests a denser mesh raised one by half in one metal, and made a large imaginary one real in another.", "An instability that the Fermi surface causes between the calculated wavevectors could be missed, as could a weak one to a uniform strain.", "The Debye temperature is that of a Debye spectrum with the same mean frequency, and can lie far from the usual one, which rests on the sound waves.", "The dispersion's lines are in the reciprocal axes of the conventional cell, and run from Γ up to the wave that doubles the primitive cell. A point with * is interpolated, which is least sure for the lowest branches, and can make a real mode imaginary.", "Wavevectors q are in the reciprocal axes of the conventional cell.", "The vibrations are calculated without spin–orbit coupling, which can shift them with such heavy atoms."], "values": {"has_imaginary_modes": false, "highest_frequency_cm-1": 412, "optical_frequencies_at_gamma_cm-1": [96, 96, 109, 127, 162, 162, 338, 375, 375, 395, 395, 396], "frequencies_at_zone_boundary_cm-1": {"q = (0, 0, 1)": [76, 76, 81, 81, 98, 122, 137, 146, 146, 347, 378, 378, 378, 379, 379], "q = (1/2, 1/2, 0)": [78, 85, 86, 91, 106, 143, 146, 154, 166, 322, 362, 369, 385, 391, 412], "q = (1/2, 0, 1/2)": [83, 84, 88, 89, 114, 122, 138, 167, 169, 326, 362, 377, 381, 387, 406]}, "dispersion_cm-1": {"(ζ, 0, 0)": {"ζ = 0": [0, 0, 0, 96, 96, 109, 127, 162, 162, 338, 375, 375, 395, 395, 396], "ζ = 1/4*": [54, 57, 83, 100, 103, 105, 133, 155, 171, 332, 367, 376, 392, 396, 398], "ζ = 1/2": [79, 85, 87, 103, 105, 126, 134, 165, 170, 325, 363, 376, 385, 387, 403], "ζ = 3/4*": [78, 78, 84, 101, 112, 119, 133, 142, 168, 333, 370, 377, 381, 383, 396], "ζ = 1": [76, 76, 81, 81, 98, 122, 137, 146, 146, 347, 378, 378, 378, 379, 379]}, "(ζ, ζ, 0)": {"ζ = 0": [0, 0, 0, 96, 96, 109, 127, 162, 162, 338, 375, 375, 395, 395, 396], "ζ = 1/8*": [36, 39, 67, 95, 105, 106, 126, 162, 165, 335, 370, 375, 394, 396, 398], "ζ = 1/4": [66, 72, 89, 95, 97, 129, 136, 160, 165, 328, 363, 374, 390, 398, 401], "ζ = 3/8*": [80, 86, 86, 92, 99, 137, 154, 156, 159, 324, 361, 371, 387, 394, 408], "ζ = 1/2": [78, 85, 86, 91, 106, 143, 146, 154, 166, 322, 362, 369, 385, 391, 412]}, "(0, 0, ζ)": {"ζ = 0": [0, 0, 0, 96, 96, 109, 127, 162, 162, 338, 375, 375, 395, 395, 396], "ζ = 1/4*": [25, 25, 39, 96, 96, 108, 128, 161, 161, 340, 376, 376, 393, 394, 394], "ζ = 1/2": [47, 47, 73, 93, 93, 108, 131, 158, 158, 344, 377, 377, 387, 391, 391], "ζ = 3/4*": [66, 66, 87, 87, 94, 116, 135, 151, 151, 346, 377, 377, 381, 384, 384], "ζ = 1": [76, 76, 81, 81, 98, 122, 137, 146, 146, 347, 378, 378, 378, 379, 379]}}, "density_of_states": {"bin_width_cm-1": 25, "percent_of_modes": [0, 1, 4, 22, 10, 11, 13, 0, 0, 0, 0, 0, 2, 5, 8, 19, 6]}, "mean_frequency_cm-1": 218, "mean_frequency_by_element_cm-1": {"Th": 86, "Os": 143, "Si": 358}, "debye_temperature_of_the_mean_frequency_K": 418, "widest_gap_cm-1": 147, "branch_groups": [{"branches": 9, "range_cm-1": [0, 175], "kinetic_energy_percent": {"Os": 62, "Th": 33}}, {"branches": 1, "range_cm-1": [322, 347], "kinetic_energy_percent": {"Si": 89, "Os": 11}}, {"branches": 5, "range_cm-1": [361, 412], "kinetic_energy_percent": {"Si": 94}}], "zero_point_energy_meV_per_atom": 40.5, "vibrational_free_energy_meV_per_atom": {"50 K": 40, "100 K": 36, "200 K": 19, "298 K": -7, "600 K": -130, "1000 K": -352}, "vibrational_entropy_J_per_K_mol_atoms": {"50 K": 3.3, "100 K": 10.3, "200 K": 21.9, "298 K": 30.3, "600 K": 46.6, "1000 K": 59.2}, "isochoric_heat_capacity_J_per_K_mol_atoms": {"50 K": 7.0, "100 K": 13.3, "200 K": 19.7, "298 K": 22.2, "600 K": 24.2, "1000 K": 24.7}, "isochoric_specific_heat_at_298_K_J_per_g_K": 0.166, "mean_on_site_force_constant_N_per_m": {"Th": 108, "Os": 279, "Si": 220}, "rms_displacement_along_one_axis_at_298_K_Å": {"Th": 0.07, "Os": 0.055, "Si": 0.063}, "rms_displacement_along_one_axis_at_0_K_Å": {"Th": 0.03, "Os": 0.027, "Si": 0.043}, "rms_displacement_by_axis_at_298_K_Å": {"Th": {"c": 0.07, "perpendicular to c": 0.07}, "Os": {"c": 0.064, "perpendicular to c": 0.051}, "Si": {"c": 0.066, "perpendicular to c": 0.062}}}, "structure": {"cell": {"a": 4.224, "c": 9.762}, "sites": [["Th", "2a", 0, 0, 0], ["Os", "4d", 0, 0.5, 0.25], ["Si", "4e", 0, 0, 0.3677]], "relaxed_in": "r²SCAN", "starting_structure": "a calculated one from the Materials Project"}, "ground_state": {"method": "r²SCAN", "program": "dft", "energy_above_hull_meV_per_atom": 0, "magnetic_order": "none"}, "notes_on_the_results": {"notes": ["The zone's boundary is listed only where a wave doubles the cell. The softest mode there has 99% of its kinetic energy on Th, and moves the atoms mostly perpendicular to c. Th moves furthest."]}, "run_times": {"this_property": ["r²SCAN single point (5 atoms, 1,152 k-points): 13 s on 4 vCPUs (Intel Xeon).", "r²SCAN single point, 35 runs: from 14 s (5 atoms, 1,152 k-points) to 1.7 min (20 atoms, 288 k-points) on 16 vCPUs, summing to 30 min.", "phonopy, phonon spectrum and thermal properties from given force constants (5 atoms): 1 s on 4 vCPUs (AMD EPYC).", "phonopy, phonon density of states from given force constants (5 atoms): 1 s on 4 vCPUs (AMD EPYC).", "phonopy, phonon dispersion from given force constants (5 atoms): 1 s on 4 vCPUs (AMD EPYC).", "Together these used 7.9 vCPU-hours."]}}